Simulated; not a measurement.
{"formula": "SrPtF5", "space_group": "C2/c", "property": "orbital make-up of the electronic states", "method": {"name": "r²SCAN, with Löwdin's projections of the states", "program": "our DFT code", "known_error": "In our tests on 61 crystals, our DFT code and VASP agreed within 0.05 eV on a centre and 1 point on a share nine times in ten, but another choice of orbitals often changes a share by 10 to 60% of itself, and typically moves a centre by 0.1 eV, or by 0.3 for an early metal's d and 0.7 for a metal's p."}, "notes": ["Our DFT code projects the states on free atoms' orbitals, made orthogonal by Löwdin's method, and our own script averages over energy, so counts and shares are approximate.", "A shell's centre is the mean energy of the middle 80% of its filled states, over all its element's atoms, and its marks are the means around their 10% and 90% points. Its count includes its share of the bonds, so a formally empty shell has one too.", "What a shell has below the lowest energy that is counted, as in the 2s bands of N, O and F, is left out, so its count can be short.", "Energies are from the Fermi level, and states are counted down to −12 eV. A shell may have gaps between its marks, so its centre is a mean and needn't be a level. Weight in a distant band can pull a mark far out, and the centre too.", "Densities of states are of both spins, and are converged to about 5%, except beside narrow peaks and in dips. Those at the Fermi level are averaged over about 0.1 eV, so beside a steep edge they take in its tail.", "The rest of the states lies in shells that aren't named, such as most elements' outer s, or in no orbital, as between the atoms. Most metals' empty p shells aren't projected on, so their neighbours' counts and shares take in part of that weight.", "The empty d shell of Sr is projected on for the shares, and not for the counts.", "The d shell of Sr is wide enough to take in part of the neighbours' states, so its weight at the Fermi level can be too high.", "These states are calculated without spin–orbit coupling, which would split Pt 5d."], "caution": "Some of these results are doubtful; see the notes after them.", "values": {"filled_shells": {"Pt 5d": {"electrons_per_atom": 7.8, "centre_eV": -3.65, "lower_mark_eV": -7.6, "upper_mark_eV": -1.4}, "F 2p": {"electrons_per_atom": 5.6, "centre_eV": -5.69, "lower_mark_eV": -7.6, "upper_mark_eV": -3.8}}, "states_at_the_fermi_level_per_eV_per_atom": 0.12, "mean_states_per_eV_per_atom_in_ranges_from_the_fermi_level": {"−1.5 to 0 eV": 0.095, "−0.3 to 0 eV": 0.077, "0 to 0.3 eV": 0.082, "0 to 1.5 eV": 0.22}, "shares_at_the_fermi_level_percent": {"Pt 5d": 65, "F 2p": 28, "Sr 4d": 1, "the rest": 7}, "states_at_the_fermi_level_per_eV_per_atom_of_its_element": {"Sr 4d": 0.005, "Pt 5d": 0.56, "F 2p": 0.048}}, "structure": {"cell": {"a": 9.654, "b": 6.5, "c": 8.668, "beta": 116.71}, "sites": [["Sr", "4e", 0, 0.4541, 0.25], ["Pt", "4a", 0, 0, 0], ["F", "4e", 0, 0.064, 0.25], ["F", "8f", 0.0073, 0.3029, 0.9797], ["F", "8f", 0.2273, 0.0136, 0.6148]], "relaxed_in": "r²SCAN", "starting_structure": "a calculated one from the Alexandria database"}, "ground_state": {"method": "r²SCAN", "program": "our DFT code", "energy_above_hull_meV_per_atom": 131, "magnetic_order": "none"}, "notes_on_the_results": {"notes": ["Averaged over about 0.1 eV, the curve that gives the ranges' means has 0.025 at its own Fermi level, so the figures at the Fermi level depend much on how the states are smeared and sampled.", "Within 1.5 eV of the Fermi level the density of states, per eV and atom and averaged over about 0.1 eV, is highest (0.75) at +1.45 eV. Unaveraged, it is under 0.002, as in a gap or a very light band, from about −1.68 to −1.27 eV.", "The remaining notes are on the crystal's structure and ground state.", "The ground state's bands, in r²SCAN, touch or overlap only slightly, and that functional can close a real gap."]}, "run_times": {"this_property": ["Our DFT code, r²SCAN single point with density of states, 2 runs (14 atoms, 6×6×6 k-mesh, 13×13×13 k-mesh for the density of states): 59 to 62 s each on 16 vCPUs (AMD EPYC).", "Of these, the runs added for the analysis of the shells (methods run: r²SCAN) used 16 vCPU-minutes.", "Of these, the runs added for the analysis of the Fermi level (methods run: r²SCAN) used 17 vCPU-minutes.", "A calculation may also rest on runs that weren't added for it."]}}